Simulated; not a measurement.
{"formula": "Sr2NiPt", "space_group": "R3m", "property": "magnetic moments under pressure", "method": {"name": "r²SCAN+rVV10, from cells of slightly less and more volume with the shape and atoms relaxed, at 0 K", "program": "dft", "known_error": "In our tests of r²SCAN on three strongly magnetic metals, the net moment's fall with pressure was within 12% of the measured one in two of them, but three times too small in YFe₂, and in 29 crystals whose d ln m/d ln V was 1 or more, another meta-GGA found no magnetic order in half, and typically differed by a factor of two in the rest."}, "notes": ["Its molecules, chains or layers are only weakly bound to one another, so the modulus, and any slope per GPa, is rough.", "The values leave out spin–orbit coupling."], "caution": "The crystal's structure or ground state is in some doubt; see the notes after the results.", "values": {"log_moment_slope_with_log_volume": 4.7, "hydrostatic_bulk_modulus_GPa": 29.0}, "structure": {"cell": {"a": 4.217, "c": 23.62}, "sites": [["Sr", "3a", 0, 0, 0], ["Sr", "3a", 0, 0, 0.1687], ["Ni", "3a", 0, 0, 0.4175], ["Pt", "3a", 0, 0, 0.7511]], "relaxed_in": "r²SCAN+rVV10", "starting_structure": "a calculated one from the Alexandria database"}, "ground_state": {"method": "r²SCAN+rVV10", "program": "dft", "energy_above_hull_meV_per_atom": 56, "magnetic_order": "antiferromagnetic", "kind_of_order_is_decided_in_this_method": false}, "notes_on_the_results": {"notes": ["With 2% less and more volume (steps of 0.02 in ln V), and the shape and atoms relaxed, in the same magnetic order, the pressure changes by +0.61 and −0.55 GPa, which is a bulk modulus of 29.0 GPa. Each 1% of volume changes a by 0.20% and c by 0.61%.", "The integral of the spin density's size, which is 0.13 μB per atom, changes by −9.92% when squeezed and by +8.89% when stretched, so d ln m/d ln V is 4.70.", "The remaining notes are on the crystal's structure and ground state.", "The magnetic order is undecided, since the lowest states are too close to rank with confidence. DFT often gives a metal weak moments that the real one lacks, so this one's may not be real."]}, "run_times": {"this_property": ["r²SCAN+rVV10 relaxation in a fixed cell, 5 runs (8 atoms, 432 k-points, spin-polarised): from 22 s (1 step) to 38 s (2 steps) on 16 vCPUs, summing to 2.5 min."]}}